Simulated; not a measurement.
{"formula": "BaLa2In2S7", "space_group": "Pbam", "property": "relaxed structure and ground state", "method": {"name": "PBEsol", "program": "VASP 6.6.1", "in_general": "The crystal is relaxed with density functional theory in VASP, a plane-wave PAW code, using PBEsol, a GGA functional, with spin. DFT starts from a learned potential's guess (PET-MAD or PET-OMat) where that lies near the starting structure, and from the starting structure too where the guess goes far. A few collinear magnetic orders are tried wherever a moment survives, and the relaxation keeps the starting symmetry unless such an order lowers it. All this is at 0 K, for perfectly ordered crystals, without zero-point energy, spin–orbit coupling, a Hubbard U or long-range dispersion forces. VASP gives the energies, forces and stresses, and our own optimiser moves the atoms and the cell, with the stress corrected for the finite cutoff."}, "values": {"volume_Å3_per_atom": 23.73, "density_g_per_cm3": 5.07, "formation_energy_eV_per_atom": -1.592, "band_gap_eV": 1.14, "least_direct_gap_eV": 1.14, "magnetic_order": "none"}, "structure": {"cell": {"a": 11.486, "b": 12.256, "c": 4.045}, "sites": [["Ba", "2a", 0, 0, 0], ["La", "4g", 0.1204, 0.3558, 0], ["In", "4h", 0.2088, 0.6233, 0.5], ["S", "2d", 0, 0.5, 0.5], ["S", "4g", 0.1385, 0.7199, 0], ["S", "4h", 0.0824, 0.1945, 0.5], ["S", "4h", 0.212, 0.936, 0.5]], "relaxed_in": "PBEsol", "starting_structure": "a calculated one from the Open Quantum Materials Database", "before_relaxation": {"space_group": "Pbam", "cell": {"a": 11.69, "b": 12.489, "c": 4.09}, "sites": [["Ba", "2a", 0, 0, 0], ["La", "4g", 0.1188, 0.3562, 0], ["In", "4h", 0.2098, 0.622, 0.5], ["S", "2d", 0, 0.5, 0.5], ["S", "4g", 0.1402, 0.7166, 0], ["S", "4h", 0.0841, 0.1959, 0.5], ["S", "4h", 0.2139, 0.9366, 0.5]]}}, "notes_on_the_results": {"notes": ["Relaxed BaLa₂In₂S₇: space group Pbam, 24 atoms in the primitive cell, 23.73 Å³ per atom, 5.07 g/cm³", "Neighbours: Ba has 10 S (4 at 3.26, 4 at 3.27 and 2 at 3.78 Å). La has 8 S at 2.86 to 3.23 Å. In has 5 S at 2.47 to 2.83 Å. S1 has 2 In at 2.83 Å and 4 La at 3.02 Å. S2 has 2 In at 2.48 Å (109° apart), 2 La at 3.12 and 3.23 Å and 1 Ba at 3.78 Å. S3 and S4 have 1 In at 2.47 to 2.55 Å, 2 La at 2.86 to 2.96 Å and 2 Ba at 3.26 to 3.27 Å. The shortest La–In distance is 3.98 Å.", "Formation energy: −1.592 eV per atom, from bcc Ba (space group Im-3m), double hcp La (space group P6_3/mmc), tetragonal In (space group I4/mmm) and orthorhombic S₈ (space group Fddd).", "Magnetism: no moments survive from a start with parallel spins.", "Band gap (PBEsol): 1.14 eV, direct, at Γ."]}, "run_times": {"this_calculation": ["The learned potential PET-MAD, first guess at the structure, which DFT may not use (24 atoms): 12 s on 4 vCPUs (AMD EPYC).", "VASP, PBEsol single point, 2 runs (24 atoms): 4.3 min (12 k-points, spin-polarised, light settings) and 6.0 min (40 k-points) on 32 vCPUs (AMD EPYC).", "The learned potential PET-OMat, finite-difference Hessian to precondition DFT's relaxation (24 atoms): 11 s on 4 vCPUs (AMD EPYC).", "VASP, PBEsol relaxation (24 atoms, 12 k-points, 4 steps): 6.4 min on 32 vCPUs (AMD EPYC).", "VASP, PBEsol single point with band energies (24 atoms, 20 k-points, bands at 46 k-points): 12 min on 32 vCPUs (AMD EPYC).", "Together these used 15 vCPU-hours."]}}